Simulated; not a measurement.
{"step": "Si3H8* → SiH3SiH2SiH2* + H*", "covered_by": "CH3*, 12 in the cell, or 7.9 a nm²", "face": "TaSi₂(10-12)", "about": "Part of a network of reactions for the thermal atomic layer deposition of TaSi2 on itself. The slab was cut from the crystal at rev-vdW-DF2's lattice (a = 4.800, c = 6.586 Å), and is 7.6 Å thick, with its lowest 52% of atoms held and Si outermost. In rev-vdW-DF2 it had the lowest surface energy of 24 endings of 6 low-index faces that aren't polar, each in its smallest cell, at chemical potentials midway between those of the film's equilibria with its two neighbouring solids. In rev-vdW-DF2's tests of this slab with Cl, CO and an adatom, a finer k-mesh than the energies' moved an energy of adsorption by up to 0.009 eV (0.6%), a wider cell (where the site was the same) by 0.01 eV (0.7%), and more held layers by 0.06 eV (3.8%), where the percentages are of those energies' mean size.", "method": "Plane-wave PAW DFT in our DFT code. rev-vdW-DF2 made the structures and vibrations, from starts that learned potentials proposed, and r²SCAN+rVV10, optB88-vdW and RPBE are single points on those structures. optB88-vdW is close kin to rev-vdW-DF2, so their agreement shows little. RPBE has no dispersion, so it binds large fragments too weakly, to the slab and to each other. A star marks what is adsorbed. Energies are electronic, with no zero-point energy unless they say so. PET-MAD ran with D3 dispersion. The slab is Ta27Si60, with its lowest 45 atoms held, in a cell of 1.53 nm² by 27.5 Å, with a dipole correction. Its k-mesh is 2×2 shifted for structures and 3×3 shifted for energies, which are extrapolated from a Gaussian smearing of 0.2 eV. Each energy had a search for lower electronic states. rev-vdW-DF2's also tested for a magnet, and the other methods have spin only where it found one. In a bond or a structure the slab's atoms are marked (s) and the layer's (l), and z is from the slab's highest atom under the layer alone. Atoms count as bonded within 1.22 times the sum of their covalent radii plus 0.1 Å, and hollows of different stacking aren't told apart. Wavenumbers are with the slab held still, so by the reduced mass the stretch of a bond to one of its atoms is too low, by up to about half where that atom is much the lighter. The layer is held still too, so the stretch of a heavy atom's bond to one of its light atoms can be several times too low. The layer's copies are spectators, and whatever the equation names is added to them. Every structure has that same count, which stay whole on the slab but are arranged anew, and its energy is taken against the layer alone, as its own search arranged it, which needn't be the lowest way. What is added can squeeze the spectators into the rest of a small cell, which can cost more than on a wide face at this coverage. Only a metal atom that is added, bare or in a complex, may bond to spectators, and not if one of its ligands is their like. Any other bond to one counts as another species, and so as another step. Whether such a layer would form, or last at a process's temperature, isn't tested here. Each reactant and product is at its lowest found, in a cell of its own with the whole layer. But Si3H8* was sought by landing the free molecule, so a lower form may lie behind a barrier. A path may pass through such a form, and the values still count from the given one.", "the_layer_alone_in_rev-vdW-DF2": {"copies_by_their_bonds": {"C to 1 Si": 7, "C to 1 Si and 1 Ta; H to 1 Ta": 3, "C to 1 Ta": 2}, "it_rebuilds_the_face": "It moves atoms of the slab by up to about 1.1 Å."}, "search": "The learned potential PET-MAD began 18 scans and 40 guesses with the bonds half made, tried tops in 80 further arrangements of the spectators, and refined the lowest.", "known_errors": ["Against 15 barriers of small molecules on Ru, Rh, Ir and NiAl, derived from measurements (three are those of functionals that match molecular beams, one of them RPBE), the mean absolute error was 0.41 eV (46% of the mean size) in rev-vdW-DF2, 0.50 (55%) in r²SCAN+rVV10, 0.35 (39%) in optB88-vdW and 0.16 (18%) in RPBE. On average rev-vdW-DF2 put the 7 from the gas 0.56 eV (77%) too low, the 5 splittings on the surface 0.29 eV (31%) too low and the 3 recombinations 0.28 eV (22%) too high. In rev-vdW-DF2, 29 differences between them of over 0.2 eV (0.87 on average) were 58% off, and 86% had the right sign. So rev-vdW-DF2 missed our pass mark (0.2 eV and 25%, with differences under 50% off and 85% right in sign). RPBE met it. Trends between faces are barely tested. No measured case had a halogen, a precursor or a large ligand, or was on Mo or a silicide.", "That check is of clean faces. Among spectators only two values were checked, water's binding among O on Ru and CO's barrier to burning among O on Rh (with 0.44 of a layer, against the measured 0.5), and the mean absolute error was 0.18 eV (20% of the mean size) in rev-vdW-DF2, 0.33 (37%) in r²SCAN+rVV10, 0.18 (21%) in optB88-vdW and 0.27 (30%) in RPBE. These are too few for a pass.", "A lower arrangement may exist. A fragment that is no step's reactant has seldom had such a start.", "Of 161 random states and tops on covered faces, a search twice as long from another seed found one lower by over 0.1 eV for 29 (18%), by 1.12 eV at most, and only a higher one for 25. It found one for 1 of the 2 that had none.", "In 14 random cases with no spin in the narrower cells, VASP's r²SCAN+rVV10 gave the saddles' heights over their two ends within 0.008 eV of this program's on average (1.0% of their mean size), and 0.04 eV at worst."], "outcome": "Its barrier is unknown, which doesn't show that the step is slow. At the top that was found, a spectator had reacted or been pushed off, or an atom of the slab had left its site. That may mean that the layer leaves it no room or reacts with it, or only that the search failed.", "reaction_energy_eV": {"covered": {"rev-vdW-DF2": -0.37, "r²SCAN+rVV10": -0.62, "optB88-vdW": -0.27, "RPBE": 0.43, "range": "1.05 eV, 249% of their mean size (0.35 eV without RPBE)", "signs": "differ, but only by RPBE's"}, "clean": {"rev-vdW-DF2": -1.0, "r²SCAN+rVV10": -1.16, "optB88-vdW": -0.85, "RPBE": -0.7}}, "notes": ["On the clean face's lowest proposed path DFT found no saddle, as it only falls towards the products, so there is no top to compare.", "Si3H8* is bound differently on the clean face (Si to 1 Si and 2 Ta; H to 1 Ta (×2)), so the two faces' values are of unlike states."], "doubts": ["Some of these results are doubtful; see the notes after them."], "notes_on_the_results": {"doubts": ["Si3H8*, with the layer, moves an atom of the slab by about 1.16 Å, so it doesn't simply lie on the face as that was cut.", "In rev-vdW-DF2 3 of 6 starts of Si3H8* didn't stay as they were. The lowest of those became SiH3SiH2SiH2* + H*, 0.28 eV below the given state, which may be short-lived.", "On PET-MAD 24 of 112 starts of Si3H8* broke up, so it may split where it reaches the slab, as most of those starts put it in a ready hole in the layer. Its state is only the lowest that stayed whole.", "In rev-vdW-DF2 3 of 4 starts of Si3H8* on the clean face didn't stay as they were. The lowest of those became SiH3SiH2* + SiH2* + H*, 0.81 eV below the given state, which may be short-lived.", "On PET-MAD 12 of 48 starts of Si3H8* on the clean face broke up, so it may split as it lands. Its state is only the lowest that stayed whole.", "H*, with the layer, moves an atom of the slab by about 1.3 Å, so it doesn't simply lie on the face as that was cut.", "SiH3SiH2SiH2*, with the layer, moves an atom of the slab by about 1.78 Å, so it doesn't simply lie on the face as that was cut.", "In rev-vdW-DF2 1 of 4 starts of SiH3SiH2SiH2* on the clean face didn't stay as they were. The lowest of those became SiH3SiHSiH* + 2 H*, 0.05 eV above the given state, which may be short-lived."]}, "run_times": ["a search for a fragment's layers with the learned potential PET-MAD (167 atoms): 6,184 s on 16 vCPUs (AMD EPYC).", "anneals by molecular dynamics, and relaxations with a learned potential, and not DFT (135 atoms): 141 s on one shared H100.", "relaxations with a learned potential, and not DFT (135 atoms): 2 s on one shared H100.", "rev-vdW-DF2 relaxation of a slab in our DFT code, 4 runs (135 atoms): 178 to 352 s each on 16 vCPUs (AMD EPYC).", "rev-vdW-DF2 single point on a slab in our DFT code, with a search for lower electronic states, 4 runs (135 to 146 atoms): 101 to 1,307 s each on 16 vCPUs (AMD EPYC, Intel Xeon).", "a search for a fragment's poses with the learned potential PET-MAD (98 atoms): 548 s on 16 vCPUs (AMD EPYC).", "a search for a step's saddles with the learned potential PET-MAD, 2 runs (98 to 146 atoms): 1,458 to 1,937 s each on 16 vCPUs (AMD EPYC, Intel Xeon).", "a search for a fragment's poses among spectators with the learned potential PET-MAD (146 atoms): 3,167 s on 16 vCPUs (Intel Xeon).", "rev-vdW-DF2 search for a saddle and its ends in our DFT code, with the learned potential PET-MAD choosing the steps (146 atoms): 3,030 s on 16 vCPUs (AMD EPYC).", "r²SCAN+rVV10 single point on a slab in our DFT code, with a search for lower electronic states, 2 runs (135 to 146 atoms): 548 to 793 s each on 16 vCPUs (Intel Xeon).", "optB88-vdW single point on a slab in our DFT code, with a search for lower electronic states, 2 runs (135 to 146 atoms): 169 to 262 s each on 16 vCPUs (Intel Xeon).", "RPBE single point on a slab in our DFT code, with a search for lower electronic states, 2 runs (135 to 146 atoms): 74 to 111 s each on 16 vCPUs (AMD EPYC, Intel Xeon).", "rev-vdW-DF2 force constants of an adsorbate by finite differences in our DFT code, 2 runs (146 atoms): 655 to 1,117 s each on 16 vCPUs (AMD EPYC, Intel Xeon)."]}